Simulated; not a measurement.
{"formula": "Cu2CdSiTe2S2", "space_group": "Fmm2", "property": "self-trapping of a carrier as a small polaron", "of": {"carrier": "electron"}, "method": {"name": "r²SCAN supercell at one k-point, searched from several distortions in PBEsol, with the carrier's self-interaction avoided by taking its energy from an orbital of the distorted, neutral cell and its forces from a run with a twentieth of it", "program": "VASP 6.6.1, with our DFT code for the permittivities", "known_error": "In 34 cases in oxides and halides, of which only three were free holes, it agreed with measurement on whether a carrier traps itself."}, "notes": ["A starting distortion around a single atom was calculated for Cd, Cu and Si, and for no other element.", "Only a few of the crystal's bonds and sites were distorted, so a trap elsewhere isn't ruled out.", "The values leave out spin–orbit coupling.", "The remaining notes are on the crystal's structure and ground state.", "r²SCAN puts Cu's and Ag's filled d levels too high, so such a compound's gap is typically 0.6 to 1.1 eV too narrow, and can close."], "values": {"trapping_energy_eV": 0.0}, "structure": {"cell": {"a": 8.194, "b": 8.265, "c": 11.006}, "sites": [["Cu", "8b", 0.25, 0.25, 0], ["Cd", "4a", 0, 0, 0.2079], ["Si", "4a", 0, 0, 0.7114], ["Te", "8c", 0, 0.231, 0.859], ["S", "8d", 0.2143, 0, 0.5947]], "relaxed_in": "r²SCAN", "starting_structure": "a calculated one from the Open Quantum Materials Database"}, "ground_state": {"method": "r²SCAN", "program": "our DFT code", "energy_above_hull_meV_per_atom": 77, "magnetic_order": "none"}, "notes_on_the_results": {"notes": ["The supercell has 48 atoms, and its images lie 10.7 Å apart. In that cell, at one mean-value k-point, away from Γ, VASP relaxed three starting distortions with PBEsol, in which none bound the electron, and then the likeliest of them with r²SCAN. In r²SCAN, at that k-point, the undistorted cell's lowest empty orbital is 35% on Cd, 18% on S, 18% on Te, 16% on Cu and 13% on Si, counting only what lies within spheres about the atoms, which would miss much of it if it is s-like.", "No self-trapped electron was found. From the likeliest starting structure it spread too far to count as localised in both functionals, even when the forces that it exerts on the atoms were artificially increased. So the trapping energy is given as 0. A large polaron, wider than the cell, isn't ruled out."]}, "run_times": {"this_property": ["Our DFT code, r²SCAN single point (8 atoms, 4×4×4 k-mesh): 12 s on 4 vCPUs (AMD EPYC).", "Our DFT code, r²SCAN DFPT Γ-point phonons, permittivity and Born charges with their ground state (8 atoms, 200 k-points, further k-points of its own for the field's response): 84 s on 16 vCPUs (AMD EPYC)."]}}